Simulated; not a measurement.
{"formula": "NiAs2O4", "space_group": "P4_2/mbc", "property": "refractive index and optical absorption", "method": {"name": "r²SCAN+U by independent particles, moved to HSE06's gap, without excitons, local fields, phonons or spin–orbit coupling", "program": "dft", "known_error": "We have no test on magnets, and in our tests on 54 other crystals with direct gaps over 1.2 eV, it missed the refractive index measured below the gap by 3% on average."}, "notes": ["In a magnet one shift for all transitions is crude, and those within an ion's own shell, which colour many such crystals, are missing.", "The onsets share the error of HSE06's gap. In our tests on 44 magnetic insulators of 3d metals, HSE06 missed the measured gap, mostly an edge of absorption, by 0.7 eV on average, and was usually too wide.", "The remaining notes are on the crystal's structure and ground state.", "In our tests on oxides of divalent Mn or Ni, the gap in r²SCAN with a U was mostly too narrow, by up to 1.8 eV.", "r²SCAN+U can choose the wrong magnetic order, or give one to a crystal that really has none."], "structure": {"cell": {"a": 8.263, "c": 5.642}, "sites": [["Ni", "4d", 0, 0.5, 0.25], ["As", "8h", 0.1709, 0.1848, 0], ["O", "8g", 0.1823, 0.6823, 0.25], ["O", "8h", 0.1368, 0.3917, 0]], "relaxed_in": "r²SCAN+U (U = 2.4 eV on Ni)", "starting_structure": "a calculated one from the Materials Project"}, "values": {"refractive_index_at_long_wavelengths": 2.0, "electronic_permittivity": 3.98, "refractive_index_at_589_nm": 2.05, "refractive_index_at_589_nm_by_polarisation": {"across c": 2.02, "along c": 2.11}, "birefringence_at_long_wavelengths": 0.084, "birefringence_at_589_nm": 0.093, "abbe_number": 26, "onset_of_direct_absorption_at_1_per_μm_eV": 4.4, "onset_above_band_gap_eV": 0.43, "onset_of_direct_absorption_at_10_per_μm_eV": 4.76, "direct_absorption_at_589_nm_per_μm": 0, "efficiency_of_an_ideal_solar_cell_0.5_μm_thick_by_direct_absorption_percent": 0.0}, "ground_state": {"method": "r²SCAN+U", "program": "dft", "energy_above_hull_meV_per_atom": 0, "magnetic_order": "antiferromagnetic"}, "notes_on_the_results": {"notes": ["Every transition is moved up by 0.87 eV, which makes the least direct gap 4.20 eV, as in HSE06. The band gap in HSE06 is 3.97 eV, and without phonons nothing is absorbed between the two.", "The transition across r²SCAN+U's least direct gap, at Γ, is forbidden or nearly so: its Kane energy 2|p|²/m is under 0.01 eV. The first transition at that point whose mean Kane energy is 1 eV or more lies 0.37 eV higher.", "Some polarisation reaches 1 per μm at 4.36 eV, and at 4.46 eV all of them do, a spread of 0.10 eV. By axis, it is first reached at 4.46 eV across c and 4.36 eV along c.", "Up to 11 eV, the mean ε₂, smoothed by 0.1 eV, has peaks of 5.1 at 6.0 eV, 4.1 at 8.3 eV and 3.8 at 10.3 eV."]}, "run_times": {"this_property": ["HSE06 single point (28 atoms, 16 k-points, spin-polarised): 2.0 min on 16 vCPUs (Intel Xeon).", "r²SCAN+U single point with independent-particle optics (28 atoms, 175 k-points, 247 bands, k·p interpolation between the k-points, spin-polarised): 1.9 min on 16 vCPUs (AMD EPYC).", "r²SCAN+U single point with independent-particle optics (28 atoms, 175 k-points, 1 k-point for the optics, 64 empty bands, spin-polarised): 11 s on one H100 GPU.", "Together these used 63 vCPU-minutes and 11 s of an H100."]}}